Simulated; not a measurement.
{"formula": "KNi2Se2", "space_group": "I4/mmm", "property": "optical response and colour of a metal", "method": {"name": "r²SCAN", "program": "dft", "known_error": "In our tests on 21 metals, its reflectance near 633 nm missed the measured one by 4 percentage points in the median, but by 19 to 28 in copper, TiN and AuAl₂, and in an earlier test by 38 in VN."}, "notes": ["The spectrum is that of independent particles, without local fields or spin–orbit coupling. The free electrons' damping isn't calculated, but taken as 0.1 eV. The transitions between bands are smeared by 0.1 eV, and their lifetimes, which would smooth peaks and dips, are left out.", "A reflectance is a flat surface's at normal incidence, and the colour is that of its mirror reflection in daylight. They and ε are means over polarisations. The film is free-standing and has that mean ε, and the sunlight is AM1.5G. The sphere is far smaller than the wavelength, and a value for a range is a mean over photon energy. The dip is the lowest clear local minimum from 390 to 750 nm, and its place is only rough.", "These are the figures of the magnetic order that is given, and can change much with that order. The plasma energy and colour can be far off if the moments are false.", "The lowest plasmon is taken as the first energy at which ε₁ rises through zero with an ε₂ under 2, or under 5 if that zero is sharp. The strongest peak of energy loss can lie far higher.", "The remaining notes are on the crystal's structure and ground state.", "r²SCAN can give a metal moments that are too large, or that the real one lacks, and can choose the wrong order."], "structure": {"cell": {"a": 3.818, "c": 13.838}, "sites": [["K", "2a", 0, 0, 0], ["Ni", "4d", 0, 0.5, 0.25], ["Se", "4e", 0, 0, 0.3542]], "relaxed_in": "r²SCAN", "starting_structure": "a measured one from the Crystallography Open Database"}, "values": {"unscreened_plasma_energy_of_free_electrons_eV": 2.5, "least_unscreened_plasma_energy_over_polarisations_eV": 1.81, "polarisation_of_plasmon_and_onset": "across c", "lowest_plasmon_eV": 2.85, "interband_onset_eV": null, "width_of_clear_window_above_plasmon_eV": 0.71, "reflectance_percent": {"450 nm": 40, "550 nm": 30, "633 nm": 25, "650 nm": 25}, "permittivity_at_633_nm": {"ε1": 3.7, "ε2": 5.3}, "dip_in_reflectance": {"wavelength_nm": 420, "reflectance_percent": 8}, "interband_ε2": {"0.5 eV": 8.0, "0.75 eV": 11, "1 eV": 6.8, "1.25 eV": 4.0, "1.5 eV": 6.2, "2 eV": 5.4, "3 eV": 0.43, "5 eV": 4.8}, "colour_CIELAB": {"L*": 64, "a*": -13, "b*": -4, "C*": 14}, "sunlight_absorbed_by_an_opaque_piece_percent": 68, "daylight_through_a_10_nm_film_percent": 54, "width_of_hyperbolic_range_eV": 0.25, "absorption_of_a_small_sphere_in_water_um2_per_um3": {"400 to 700 nm": 20, "700 to 1350 nm": 9.8}, "mean_interband_ε2_from_800_to_2500_nm": 7.3}, "ground_state": {"method": "r²SCAN", "program": "dft", "energy_above_hull_meV_per_atom": 39, "magnetic_order": "ferromagnetic"}, "notes_on_the_results": {"notes": ["The free electrons' plasma energy is 2.50 eV (2.8 across c and 1.8 along c). The plasmon is given for light polarised across c, where the crystal conducts best. That polarisation's ε₁ first rises through zero at 1.16 eV, but with an ε₂ of 6.4 that is too damped to count as a plasmon. The lowest zero that is sharp, or has little loss, is the plasmon at 2.85 eV. By axis, the lowest plasmons are: 2.85 eV (a zero at 1.16 eV is too damped) across c and none under 8 eV (a zero at 0.95 eV is too damped) along c.", "Up to 8 eV, the mean ε₂ of the transitions between bands has local peaks of 8.5 at 2.3 eV and 7.8 at 4.6 eV. For light polarised across c, the ε₂ of the transitions between bands is already over 1 at 0.3 eV, the lowest energy that is looked at, so no onset is given. But it falls under 1 higher up. Counting only energies below 5 eV, it stays there longest from 2.77 eV, and that stretch ends at 3.56 eV. It stays under 1 from the plasmon up to 3.56 eV, which is a clear window of 0.71 eV.", "At 633 nm, by axis, ε is 3.4 + 7.6i across c and 4.2 + 0.65i along c. Depending on the polarisation, it reflects 32% across c and 12% along c, a contrast of 19 points by the unrounded values.", "Between 0.5 and 5 eV, a small sphere of it in water absorbs with its most prominent peak at 2.66 eV, where its cross-section for each volume is 83 μm² per μm³ and ε is −2.8 + 2.0i for the polarisation that absorbs most. The sphere's plasmon needs ε₁ near −3.5 and a small ε₂.", "From 2.52 eV to 2.77 eV the crystal is hyperbolic: ε₁ is negative for one polarisation and positive for another, and in both larger in size than ε₂. The loss matters least at 2.68 eV, where ε is −2.4 + 1.7i across c and 6.3 + 0.39i along c. Its lower end is set by the negative ε₁, and just beyond it ε is −5.5 + 5.7i across c. Its upper end is set by the negative ε₁, and just beyond it ε is −0.91 + 0.93i across c."]}, "run_times": {"this_property": ["r²SCAN single point with independent-particle optics (5 atoms, 972 k-points, 40 empty bands, spin-polarised): 14 min on 4 vCPUs (AMD EPYC)."]}}